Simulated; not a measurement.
{"formula": "AgCd2GaS4", "space_group": "Pmn2_1", "property": "point defect", "of": {"defect": "Ga on Cd's site"}, "method": {"name": "r²SCAN supercell at one k-point, searched from several starting structures in PBEsol, corrected for its size, and set against HSE06's band edges", "program": "VASP 6.6.1, with our DFT code for the band edges and the permittivity, and pydefect 0.10.1 for the correction", "known_error": "This sort of defect wasn't checked systematically, but donors' levels deeper than 0.1 eV were 0.4 eV from measured ones on average, and anion vacancies' 0.6 eV; formation energies were 0.5 eV off for Schottky and Frenkel pairs, nearly all in halides, and a like calculation of neutral oxygen vacancies was 0.8 eV off."}, "notes": ["Charges from +1 to −1 were calculated, in a supercell of 48 atoms whose images lie 9.6 Å apart. There, at one mean-value k-point, away from Γ, VASP relaxed ten defect structures with PBEsol, and then, with r²SCAN, the best at each charge that the defect held. A relaxation stops, often at its first step in the second functional, once it is predicted to gain under 4 meV more in the first or 8 meV in the second, and that gain is counted. One that runs out of steps may have up to 50 meV left. The size correction (after Kumagai and Oba) uses a static permittivity of 8.8 to 9.2 by axis.", "A DX centre isn't ruled out, since the search has missed that deep state of charge −1 in other such donors. Places off the site weren't searched at a charge of +1, and so small an ion may lie lower at one. Only the nearest neighbours are listed, so longer bonds may be left out.", "The remaining notes are on the crystal's structure and ground state.", "r²SCAN puts Cu's and Ag's filled d levels too high, so such a compound's gap is typically 0.6 to 1.1 eV too narrow, and can close."], "values": {"host_band_gap_eV": 2.22, "stable_charges": [1, 0], "further_charges_may_be_stable": true, "transition_levels": [{"charges": "+1/0", "above_valence_band_eV": 2.19, "below_conduction_band_eV": 0.03, "kind": "shallow donor"}], "formation_energy_with_fermi_level_at_valence_band_top_eV": {"+1": -1.06, "0": 1.13, "-1": 3.73}, "formation_energy_with_fermi_level_in_mid_gap_eV": 0.05, "growth_for_these_energies": {"favours_the_defect": "most", "chemical_potentials_from_elements_at_0_K_eV": {"Ga": -0.98, "Cd": -0.84}, "in_equilibrium_with": ["elemental Ag", "solid CdGa₂S₄ from the Materials Project"]}, "opposite_growth": {"chemical_potentials_from_elements_at_0_K_eV": {"Ga": -2.3, "Cd": -1.58}, "in_equilibrium_with": ["solid CdS from the Materials Project", "solid AgS₂ (structure by analogy)", "solid Ag₂S from the Materials Project"], "adds_to_formation_energy_eV": 0.58}}, "structure": {"cell": {"a": 8.178, "b": 6.926, "c": 6.631}, "sites": [["Ag", "2a", 0, 0.1596, 0], ["Cd", "4b", 0.2472, 0.3239, 0.496], ["Ga", "2a", 0, 0.8228, 0.4998], ["S", "2a", 0, 0.1338, 0.6146], ["S", "2a", 0, 0.8201, 0.1557], ["S", "4b", 0.2324, 0.6749, 0.6125]], "relaxed_in": "r²SCAN", "starting_structure": "a measured one from the Crystallography Open Database"}, "ground_state": {"method": "r²SCAN", "program": "our DFT code", "energy_above_hull_meV_per_atom": 0, "magnetic_order": "none"}, "notes_on_the_results": {"notes": ["Aligned by the mean electrostatic potential, HSE06's valence-band top lies 0.45 eV below r²SCAN's, and its conduction-band bottom 0.21 eV above r²SCAN's, whose gap is 1.57 eV with the supercell's settings. Unless it is said below, a deep level stays put while those edges move, so its depth changes by that edge's shift.", "The level (+1/0) is shallow: no deeper state of its electron was found by a search that began in PBEsol, and a hydrogen-like model with a calculated band mass of 0.18 free-electron masses binds it by roughly 0.03 eV. No negative state was found to be stable in the gap (though the crossing (+1/−1) lies only 0.17 eV inside the conduction band).", "At a charge of +1, it has 4 S at 2.30 to 2.33 Å, where Cd had 4 S at 2.53 to 2.55 Å.", "At a charge of −1 it or the atoms near it can rearrange, but the best such structure that was found misses being stable by 0.38 eV where it comes nearest: it has 3 S at 2.49 to 2.62 Å and 1 Cd at 2.89 Å, where Cd had 4 S at 2.53 to 2.55 Å, and lies 1.5 Å off the site.", "With the Fermi level less than 1.06 eV above the valence-band top its energy is below zero, so it would form until it had pushed the Fermi level back."]}, "run_times": {"this_property": ["Our DFT code, r²SCAN single point (16 atoms, 36 k-points): 11 s on 4 vCPUs (AMD EPYC).", "Our DFT code, HSE06 single point (16 atoms, 36 k-points): 1.9 min on 16 vCPUs (AMD EPYC).", "Our DFT code, r²SCAN single point with band energies (16 atoms, 54 k-points, bands at 4 k-points): 26 s on 4 vCPUs (AMD EPYC).", "Our DFT code, r²SCAN DFPT Γ-point phonons, permittivity and Born charges with their ground state (16 atoms, 48 k-points, 180-point k-mesh for the density and further k-points of its own for the field's response): 3.2 min on 16 vCPUs (AMD EPYC).", "pydefect, finite-size charge corrections, 15 runs: 2 to 4 s each on 4 vCPUs (AMD EPYC), summing to 47 s.", "Its runs, timed or not, include those on the perfect crystal, and any on an element, but not those behind its hull of competing phases."]}}